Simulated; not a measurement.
{"formula": "YVF7", "space_group": "P2_1/c", "property": "electric field gradients and quadrupole couplings", "method": {"name": "r²SCAN+U (U = 1 eV on V)", "program": "dft", "known_error": "In our tests on 74 crystals, none a known magnet or with a U, 83 quadrupole couplings lay typically 10% from the measured ones, but small ones can be far off, and in four salts with nearly degenerate d orbitals Fe's Mössbauer splittings were mostly 1.6 to 3 times too large."}, "notes": ["The gradients are for atoms at rest. Vzz is the tensor's principal value of largest size. A coupling is the size of eQVzz/h, for the isotope's tabulated quadrupole moment Q (Stone, IAEA, INDC(NDS)-0833, 2021). A site's number counts its element's sites in the structure's order.", "The gradients are those of the magnetic state, whose order, uneven filling of the orbitals or slight distortion can give a site a gradient or an asymmetry that the structure's symmetry forbids. Where it makes a site's atoms differ, the largest is given. An NQR line leaves out the hyperfine field of that order, which would split it.", "The remaining notes are on the crystal's structure and ground state.", "In our tests on five chlorides and bromides, the gap in r²SCAN with a U was up to 1.5 eV too narrow. We have tested no fluoride, whose gap may be several eV too narrow.", "r²SCAN+U can choose the wrong magnetic order, or give one to a crystal that really has none.", "A U can give moments to a compound with one d electron that really has none, as it does the metal SrVO₃, and VO₂, whose ions really pair."], "caution": "The crystal's structure or ground state is in some doubt; see the notes after the results.", "structure": {"cell": {"a": 8.703, "b": 5.419, "c": 11.654, "beta": 117.06}, "sites": [["Y", "4e", 0.1919, 0.2412, 0.2693], ["V", "4e", 0.2734, 0.7468, 0.0448], ["F", "4e", 0.0308, 0.589, 0.7291], ["F", "4e", 0.0435, 0.7411, 0.9533], ["F", "4e", 0.2527, 0.5472, 0.1691], ["F", "4e", 0.2684, 0.0242, 0.1374], ["F", "4e", 0.2858, 0.038, 0.4568], ["F", "4e", 0.2937, 0.5523, 0.4232], ["F", "4e", 0.4945, 0.2347, 0.3616]], "relaxed_in": "r²SCAN+U (U = 1 eV on V)", "starting_structure": "a guess, made by putting other elements into another crystal's structure, and relaxing or resizing it with learned potentials"}, "values": {"sites": {"Y": {"Vzz_1e21_V_per_m2": 4.96, "asymmetry": 0.75}, "V": {"Vzz_1e21_V_per_m2": 8.31, "asymmetry": 0.05, "Vzz_axis": "towards a neighbouring F", "isotope": "51V", "quadrupole_coupling_size_MHz": 10.4, "highest_NQR_line_MHz": 2.24}, "F1": {"Vzz_1e21_V_per_m2": 5.08, "asymmetry": 0.52}, "F2": {"Vzz_1e21_V_per_m2": 7.42, "asymmetry": 0.12}, "F3": {"Vzz_1e21_V_per_m2": 9.88, "asymmetry": 0.32}, "F4": {"Vzz_1e21_V_per_m2": 9.77, "asymmetry": 0.34}, "F5": {"Vzz_1e21_V_per_m2": 9.55, "asymmetry": 0.28}, "F6": {"Vzz_1e21_V_per_m2": 9.85, "asymmetry": 0.44}, "F7": {"Vzz_1e21_V_per_m2": 8.41, "asymmetry": 0.02}}}, "ground_state": {"method": "r²SCAN+U", "program": "dft", "energy_above_hull_meV_per_atom": 0, "magnetic_order": "ferromagnetic", "kind_of_order_is_decided_in_this_method": false}, "notes_on_the_results": {"notes": ["Among the atoms of V, Vzz lies along 2 different directions.", "By Löwdin's projections, V's d orbitals hold 2.89 electrons, and dxy + dx²−y² − (dxz + dyz)/2 − dz² is +0.67, with z along the axis of Vzz. These counts move charge from anions to cations, so they compare only between sites with like neighbours, and to about 0.03 electron. A positive imbalance makes Vzz more positive, but uneven p orbitals, which aren't counted, often outweigh it.", "The remaining notes are on the crystal's structure and ground state.", "The magnetic order is undecided, since the lowest states are too close to rank with confidence.", "The gap depends on the order: in r²SCAN+U and on the same k-points, another state, with opposed spins and no net moment, has a gap that is 0.11 eV wider.", "The electrons with a U may settle in several states, and this is the lowest that a search found in this cell."]}, "run_times": {"this_property": ["r²SCAN+U single point with electric field gradients (36 atoms, 96 k-points, spin-polarised): 83 s on 16 vCPUs (AMD EPYC).", "r²SCAN+U single point (36 atoms, 96 k-points, spin-polarised): 90 s on 16 vCPUs (AMD EPYC).", "Together these used 46 vCPU-minutes."]}}